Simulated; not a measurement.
{"formula": "CoTiSe4", "space_group": "P2/m", "property": "orbital make-up of the electronic states", "method": {"name": "r²SCAN+rVV10, with Löwdin's projections of the states", "program": "our DFT code", "known_error": "In our tests on 61 crystals, our DFT code and VASP agreed within 0.05 eV on a centre and 1 point on a share nine times in ten, but another choice of orbitals often changes a share by 10 to 60% of itself, and typically moves a centre by 0.1 eV, or by 0.3 for an early metal's d and 0.7 for a metal's p."}, "notes": ["Our DFT code projects the states on free atoms' orbitals, made orthogonal by Löwdin's method, and our own script averages over energy, so counts and shares are approximate.", "A shell's centre is the mean energy of the middle 80% of its filled states, over all its element's atoms, and its marks are the means around their 10% and 90% points. Its count includes its share of the bonds, so a formally empty shell has one too.", "Energies are from the Fermi level, and states are counted down to −12 eV, or −17 for Ti 3d and Se 4p. A shell may have gaps between its marks, so its centre is a mean and needn't be a level. Weight in a distant band can pull a mark far out, and the centre too.", "Densities of states are of both spins, and are converged to about 5%, except beside narrow peaks and in dips. Those at the Fermi level are averaged over about 0.1 eV, so beside a steep edge they take in its tail.", "The rest of the states lies in shells that aren't named, such as most elements' outer s, or in no orbital, as between the atoms. Most metals' empty p shells aren't projected on, so their neighbours' counts and shares take in part of that weight.", "These states are calculated without spin–orbit coupling, which would split Se 4p."], "values": {"filled_shells": {"Co 3d": {"electrons_per_atom": 7.7, "centre_eV": -1.8, "lower_mark_eV": -3.7, "upper_mark_eV": -0.6}, "Ti 3d": {"electrons_per_atom": 2.7, "centre_eV": -2.73, "lower_mark_eV": null, "upper_mark_eV": -1.0}, "Se 4p": {"electrons_per_atom": 4.4, "centre_eV": -3.02, "lower_mark_eV": -5.1, "upper_mark_eV": -0.9}}, "states_at_the_fermi_level_per_eV_per_atom": 0.46, "mean_states_per_eV_per_atom_in_ranges_from_the_fermi_level": {"−1.5 to 0 eV": 0.88, "−0.3 to 0 eV": 0.59, "0 to 0.3 eV": 0.33, "0 to 1.5 eV": 0.49}, "shares_at_the_fermi_level_percent": {"Se 4p": 60, "Co 3d": 28, "Ti 3d": 10, "the rest": 2}, "states_at_the_fermi_level_per_eV_per_atom_of_its_element": {"Co 3d": 0.77, "Ti 3d": 0.26, "Se 4p": 0.41}}, "structure": {"cell": {"a": 5.747, "b": 3.451, "c": 6.17, "beta": 91.2}, "sites": [["Co", "1a", 0, 0, 0], ["Ti", "1e", 0.5, 0.5, 0], ["Se", "2m", 0.3187, 0, 0.7485], ["Se", "2n", 0.1498, 0.5, 0.2342]], "relaxed_in": "r²SCAN+rVV10", "starting_structure": "a calculated one from the Alexandria database"}, "ground_state": {"method": "r²SCAN+rVV10", "program": "our DFT code", "energy_above_hull_meV_per_atom": 94, "magnetic_order": "none"}, "notes_on_the_results": {"notes": ["Part of Ti 3d lies far down, among the s bands, which pull its lower mark down to −7.4 eV, so that isn't given as a value.", "Within 1.5 eV of the Fermi level the density of states, per eV and atom and averaged over about 0.1 eV, is highest (1.57) at −1.05 eV. Within 1.5 eV of the Fermi level it is lowest (0.15) at +0.55 eV."]}, "run_times": {"this_property": ["Our DFT code, r²SCAN+rVV10 single point with density of states (6 atoms, 360 k-points, 2,508-point k-mesh for the density of states): 31 s on 16 vCPUs (Intel Xeon)."]}}